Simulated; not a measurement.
{"formula": "Mg3Pt2Au", "space_group": "P4/mmm", "property": "electron–phonon coupling and superconductivity", "method": {"name": "Harmonic phonons and their coupling to the electrons by linear response in PBEsol, with spin–orbit coupling, and then the isotropic Eliashberg equations, with an assumed μ* of 0.13, the conventional value (arXiv:cond-mat/9604124), which we take at the phonons' root mean square energy", "program": "dft", "known_error": "In our tests on 11 heavy superconductors it gave 0.4 to 3.4 times the measured transition temperatures, and typically 0.8 times."}, "notes": ["The mesh of phonons stands for a supercell 12 Å wide. The electrons' smearing of 0.4 eV, with which the phonons were calculated, can hide a weak charge-density wave. For the sums over the Fermi surface, the phonons and their coupling were interpolated onto a much denser mesh.", "With an eighth of the points on the mesh for the Fermi surface, λ comes out within 1%. The full mesh's density of states is within 3% of the converged one. The phonons' own mesh wasn't refined. At q = (0, 0, 0.5), q = (0.5, 0, 0.5) and q = (0.5, 0.5, 0.5) in the reciprocal axes of the cell that is given, where a distortion would double the primitive cell, the phonons are merely interpolated, so an instability there could be missed.", "A transition temperature of zero means that none was found down to 0.1 K.", "It's in PBEsol since we don't run r²SCAN's linear response with spin–orbit coupling."], "caution": "Some of these results are doubtful; see the notes after them.", "values": {"electron_phonon_coupling_lambda": 0.2, "lambda_by_the_element_that_moves": {"Mg": 0.04, "Pt": 0.07, "Au": 0.09}, "three_lowest_branches_share_of_lambda_percent": 53, "most_strongly_coupled_share_of_the_zone_that_gives_half_of_lambda_percent": 43, "superconducting_temperature_K": 0.0, "superconducting_temperature_at_other_mu_star_K": {"0.10": 0, "0.16": 0}, "superconducting_temperature_anisotropic_K": 0.0, "sommerfeld_coefficient_with_phonon_enhancement_mJ_per_K2_per_mol_of_formula_units": 4.1, "states_of_both_spins_at_fermi_level_per_eV_per_atom": 0.24, "plasma_energy_eV": 6.2, "root_mean_square_fermi_speed_1e6_m_per_s": 0.98, "coupling_weighted_logarithmic_mean_phonon_energy_meV": 10, "coupling_weighted_root_mean_square_phonon_energy_meV": 16, "lambda_times_mean_square_phonon_energy_meV2": 54, "phonon_energy_below_which_half_of_lambda_lies_meV": 8.5, "highest_phonon_energy_meV": 43}, "structure": {"cell": {"a": 3.036, "c": 10.49}, "sites": [["Mg", "1a", 0, 0, 0], ["Mg", "2g", 0, 0, 0.3213], ["Pt", "2h", 0.5, 0.5, 0.1622], ["Au", "1d", 0.5, 0.5, 0.5]], "relaxed_in": "r²SCAN", "starting_structure": "a calculated one from the Alexandria database"}, "ground_state": {"method": "r²SCAN", "program": "dft", "energy_above_hull_meV_per_atom": 9, "magnetic_order": "none"}, "notes_on_the_results": {"notes": ["The values aren't for the structure given, but for the one to which it relaxes again in PBEsol without spin–orbit coupling, where its volume is 0.9% smaller."]}, "run_times": {"this_property": ["PBEsol single point, 2 runs (6 atoms): 6 s (128 k-points) and 11 s (972 k-points) on 4 vCPUs (Intel Xeon).", "PBEsol relaxation, 2 runs (6 atoms, 5 steps): 11 s (392 k-points) and 22 s (972 k-points) on 4 vCPUs (Intel Xeon).", "PBEsol+SOC DFPT electron–phonon coupling with its ground state, Boltzmann resistivity and Eliashberg equations (6 atoms, 432 k-points, 16-point q-mesh, 8,192-point fine k- and q-mesh): 66 min on 60 vCPUs (Intel Xeon).", "Together these used 66 vCPU-hours."]}}